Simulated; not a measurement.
{"formula": "Pd12Au3In", "space_group": "P4/mmm", "property": "electric field gradients and quadrupole couplings", "method": {"name": "r²SCAN", "program": "our DFT code", "known_error": "In our tests on 74 crystals, none a known magnet or with a U, 83 quadrupole couplings lay typically 10% from the measured ones, but small ones can be far off, and in four salts with nearly degenerate d orbitals Fe's Mössbauer splittings were mostly 1.6 to 3 times too large."}, "notes": ["The gradients are for atoms at rest. Vzz is the tensor's principal value of largest size. A coupling is the size of eQVzz/h, for the isotope's tabulated quadrupole moment Q (Stone, IAEA, INDC(NDS)-0833, 2021). A site's number counts its element's sites in the structure's order. The gradients are calculated with harder PAW data than usual, which can change the gradients at elements other than Au by about a tenth.", "Spin–orbit coupling is left out, which can move the gradients at and beside Au and In. In our tests it moved some heavy elements' by next to nothing, and Bi's in Bi₂Se₃ by over half.", "The gradients are those of the magnetic state, whose order, uneven filling of the orbitals or slight distortion can give a site a gradient or an asymmetry that the structure's symmetry forbids. Where it makes a site's atoms differ, the largest is given. An NQR line leaves out the hyperfine field of that order, which would split it."], "caution": "Some of these results are doubtful; see the notes after them.", "values": {"sites": {"Pd1": {"Vzz_1e21_V_per_m2": 3.24, "asymmetry": 0.0, "isotope": "105Pd", "quadrupole_coupling_size_MHz": 51.7, "highest_NQR_line_MHz": 15.5}, "Pd2": {"Vzz_1e21_V_per_m2": -4.38, "asymmetry": 0.0, "isotope": "105Pd", "quadrupole_coupling_size_MHz": 69.9, "highest_NQR_line_MHz": 21.0}, "Pd3": {"Vzz_1e21_V_per_m2": 2.85, "asymmetry": 0.0, "isotope": "105Pd", "quadrupole_coupling_size_MHz": 45.5, "highest_NQR_line_MHz": 13.7}, "Pd4": {"Vzz_1e21_V_per_m2": 2.98, "asymmetry": 0.14, "isotope": "105Pd", "quadrupole_coupling_size_MHz": 47.6, "highest_NQR_line_MHz": 14.2}, "Pd5": {"Vzz_1e21_V_per_m2": 1.34, "asymmetry": 0.85, "isotope": "105Pd", "quadrupole_coupling_size_MHz": 21.4, "highest_NQR_line_MHz": 5.79}, "In": {"Vzz_1e21_V_per_m2": -1.6, "asymmetry": 0.0, "isotope": "115In", "quadrupole_coupling_size_MHz": 29.8, "highest_NQR_line_MHz": 4.97}}}, "structure": {"cell": {"a": 3.981, "c": 15.788}, "sites": [["Pd", "1a", 0, 0, 0], ["Pd", "1b", 0, 0, 0.5], ["Pd", "2g", 0, 0, 0.2489], ["Pd", "4i", 0, 0.5, 0.1245], ["Pd", "4i", 0, 0.5, 0.3748], ["Au", "1c", 0.5, 0.5, 0], ["Au", "2h", 0.5, 0.5, 0.2496], ["In", "1d", 0.5, 0.5, 0.5]], "relaxed_in": "r²SCAN", "starting_structure": "a calculated one from the Alexandria database"}, "ground_state": {"method": "r²SCAN", "program": "our DFT code", "energy_above_hull_meV_per_atom": 7, "magnetic_order": "ferromagnetic", "kind_of_order_is_decided_in_this_method": false}, "notes_on_the_results": {"notes": ["By Löwdin's projections, Au1's d orbitals hold 9.72 electrons, and dxy + dx²−y² − (dxz + dyz)/2 − dz² is 0.00, with z along the axis of Vzz; Au2's d orbitals hold 9.71 electrons, and dxy + dx²−y² − (dxz + dyz)/2 − dz² is 0.00, with z along the axis of Vzz. These counts move charge from anions to cations, so they compare only between sites with like neighbours, and to about 0.03 electron. A positive imbalance makes Vzz more positive, but uneven p orbitals, which aren't counted, often outweigh it.", "The gradient at Pd1, Pd2, Pd3, Pd4 and Pd5 is what is left of large parts that cancel. In our repeats of gradients over 0.3 × 10²¹ V/m² that passed our other checks, our DFT code's and VASP's sizes differed by over a quarter at 3 of 36 sites of Pd and 12 of 55 of Pt.", "At Pd1, Pd2, Pd3, Pd4, Pd5 and In, a coarser mesh of k-points may change the gradient by up to a quarter, or by 0.04 × 10²¹ V/m² where it is small.", "Where the asymmetry is near 1, Vzz's sign and axis say little.", "The remaining notes are on the crystal's structure and ground state.", "DFT often gives a metal weak moments that the real one lacks, so this one's may not be real.", "Spin–orbit coupling takes the ground state's largest spin moment from 0.18 to 0.07 μB."]}, "run_times": {"this_property": ["Our DFT code, r²SCAN single point with electric field gradients, 2 runs (16 atoms, spin-polarised, 800 eV cutoff): 3.5 min (392 k-points) and 5.6 min (768 k-points) on 16 vCPUs (Intel Xeon).", "Our DFT code, r²SCAN single point (16 atoms, 864 k-points, spin-polarised): 3.5 min on 16 vCPUs (Intel Xeon).", "Together these used 3.3 vCPU-hours."]}}